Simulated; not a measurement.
{"material": "amorphous Hf₅₄Ta₄₆ oxide", "family": "amorphous high-κ oxides", "design": {"base": "Ta", "second": "Hf", "second_percent": 54, "third": null, "third_percent": 0, "fourth": null, "fourth_percent": 0, "nitrogen": 0}, "nominal_atomic_percent": {"Hf": 16.72, "O": 69.04, "Ta": 14.24}, "method": "The learned potential PET-MAD-S 1.6 cooled 6 melts of about 98 atoms (starting temperature 4500 K) at 98 to 99 K/ps, with its pressure corrected to DFT's, to 45% of their starting temperature, and then to 300 K in a few ps. r²SCAN+rVV10 then relaxed each glass's atoms and volume at 0 K. Springs kept the hot anions from pairing. So fast a quench leaves more disorder than a real glass has, and the composition may really crystallise or unmix. VASP then calculated the cells in r²SCAN+rVV10 at one k-point, without spin. A cell counts as relaxed if no force is over 0.15 eV/Å. A learned potential proposes how the ions follow a strain or a field, and directions in which it slides are pinned. That can leave one cell's modulus a fifth too high. The moduli are Voigt's averages, an upper bound. Neighbours are counted within 1.32 times the cation's usual distance to its three nearest anions, and their means are over the cations. The mean bond length averages each kind of bond's median. The formation energy is from the elements' crystals and molecules, whose runs had their own cutoff and k-meshes, with no correction. The electrons' responses are plain r²SCAN's. The spectrum is of independent electrons on a finer mesh, with the empty bands raised by HSE06's shift. Tauc's line is fitted where α is 30,000 to 200,000 per cm, and no gap is given where it ends well below the cells' lowest transitions. The index is at 633 nm, from ε∞ in a finite field, with that spectrum's dispersion.", "check_against_measurements": {"summary": "Against measurements on dense films and bulk glasses of oxides and oxynitrides, this method's mean error, and its root-mean-square error in a change, were: density 1% low and 5% (45 cases); Young's modulus 18% low and 21% (29 cases); index 1% high and 3% (34 cases); dielectric constant κ 3% low and 37% (76 cases); Tauc gap 13% low and 23% (31 cases, and 1 with no value). Over amorphous materials of all sorts, they were 1% high and 2% for 50 bond lengths, and 1% high and 13% for 53 coordination numbers. No formation energy or thermal conductivity was compared.", "properties": {"density": {"bar": "met", "least_change_taken_as_resolved": "12%"}, "Young's modulus": {"bar": "missed, with an error in a change of 21% (23% among films), against a bar of 11% and 64% for predicting no change", "least_change_taken_as_resolved": "26%"}, "refractive index": {"bar": "missed, with an error in a change of 4.1% among films, against a bar of 3.5% and 19% for predicting no change", "least_change_taken_as_resolved": "7%"}, "dielectric constant κ": {"bar": "missed, with an error in a change of 37% (45% among films), against a bar of 15% and 90% for predicting no change", "least_change_taken_as_resolved": "57%"}, "Tauc gap": {"bar": "missed, with an error in a change of 23%, against a bar of 9% and 39% for predicting no change", "least_change_taken_as_resolved": "26%"}, "mean bond length": {"bar": "missed, with an error in a change of 2.7% among films, against a bar of 2% and 22% for predicting no change", "least_change_taken_as_resolved": "4%"}, "mean coordination number": {"bar": "missed, with an error in a change of 13% (15% among films), against a bar of 10% and 69% for predicting no change", "least_change_taken_as_resolved": "17%"}}}, "density_g_per_cm3": {"mean": 8.811, "standard_error": 0.117, "cells": 6}, "youngs_modulus_gpa": {"mean": 128.41, "standard_error": 12.219, "cells": 6}, "refractive_index": {"mean": 2.135, "standard_error": 0.02, "cells": 4}, "static_dielectric_constant": {"mean": 20.054, "standard_error": 0.759, "cells": 4}, "tauc_gap_ev": {"mean": 4.804, "standard_error": 0.142, "cells": 4}, "mean_coordination": {"mean": 6.235, "standard_error": 0.101, "cells": 6}, "mean_bond_length_angstrom": {"mean": 2.057, "standard_error": 0.007, "cells": 6}, "formation_energy_ev_per_atom": {"mean": -3.385, "standard_error": 0.007, "cells": 6}, "reuss_lower_bound_on_youngs_modulus_gpa": 107.297, "neighbours": {"Hf": {"O": {"number": 6.455, "median_distance_angstrom": 2.11}}, "O": {"Hf": {"number": 1.566, "median_distance_angstrom": 2.11}, "Ta": {"number": 1.23, "median_distance_angstrom": 1.989}}, "Ta": {"O": {"number": 5.976, "median_distance_angstrom": 1.989}}}, "spectrum": {"note": "Near and below the gap it includes the defect states that so fast a quench leaves.", "photon_energy_ev": [3.8, 4.3, 4.8, 5.3, 5.8, 6.3, 6.8, 7.3, 7.8], "epsilon_2": [0.0, 0.0, 0.046, 0.425, 1.567, 3.282, 4.53, 5.128, 5.268]}, "notes_on_the_results": {"remarks": ["HSE06's highest filled and lowest empty levels at Γ, which may be a defect's, lie 4.91, 4.70, 4.85, 4.45 eV apart in the cells. It puts the six levels on each side of the gap 1.09 eV further apart, on average, than r²SCAN does.", "Tauc's line is fitted to the cells' mean r²SCAN spectrum of independent electrons, raised by that much, where α is 30,000 to 200,000 cm⁻¹. α first reaches 10,000 cm⁻¹ at 4.95 eV and 100,000 cm⁻¹ at 5.60 eV.", "The cells' own indices are 2.093, 2.126, 2.132, 2.187, and those cells' mean density is 8.870 g/cm³."]}, "run_times": ["melt and quench on the learned potential PET-MAD-S 1.6, 5 runs (97 to 100 atoms): 3,500 to 10,073 s each on 4 vCPUs (AMD EPYC, Intel Xeon).", "r²SCAN+rVV10 relaxation in VASP, 6 runs (97 to 100 atoms): 638 to 3,005 s each on 16 vCPUs (AMD EPYC, Intel Xeon).", "r²SCAN response to a field in VASP, 4 runs (97 to 100 atoms): 885 to 4,240 s each on 16 vCPUs (AMD EPYC, Intel Xeon).", "r²SCAN+rVV10 force constants in VASP, 4 runs (97 to 100 atoms): 803 to 1,033 s each on 16 vCPUs (AMD EPYC).", "r²SCAN+rVV10 elastic constants in VASP, 6 runs (97 to 100 atoms): 777 to 1,349 s each on 16 vCPUs (AMD EPYC, Intel Xeon).", "HSE06 levels in VASP, 4 runs (97 to 100 atoms): 179 to 329 s each on 16 vCPUs (AMD EPYC, Intel Xeon).", "r²SCAN optical spectrum in VASP, 4 runs (97 to 100 atoms): 544 to 619 s each on 16 vCPUs (Intel Xeon).", "melt and quench on the learned potential PET-MAD-S 1.6 (with VASP's single points, to correct its pressure) (97 atoms): 5,157 s on 4 vCPUs (AMD EPYC)."]}